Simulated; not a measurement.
{"material": "P6₃/mmc Ru₂B₃(10-12) on P4/mmm NbRu(101)", "family": "joints between two conductors", "design": {"substrate": "NbRu", "film": "Ru2B3", "fit": 1}, "method": "One abrupt interface between two stoichiometric slabs in vacuum, at 0 K, with the film strained to the substrate. Indices are on the axes of each space group's standard setting. Each crystal was relaxed beforehand in r²SCAN+rVV10 in VASP. The learned potential PET-MAD ranked its faces and endings, and with D3 chose the arrangement, and but for magnetic metals and some other magnets set the film's thinning and inner displacements and each slab's far face, which DFT holds as they are. r²SCAN+rVV10 in our DFT code (PAW, 480 eV, dipole correction) relaxed up to 6 Å on each side of the interface, and the same atoms of each slab alone, for up to three pairs of endings. The values are those of the pair with the highest work of separation less the cost of its two cuts, which is the potential's less what the bare slabs gain in DFT.", "check_against_measurements": {"summary": "The works were compared with published values for 30 pairs. The 6 pairs of solid elements, whose values rest on estimated surface energies, were 0.27 J/m² off (root mean square), but the 24 of a metal on a carbide, nitride or boride, mostly measured as liquid drops and then raised by 28% (the median by which the solid metals' calculated surface energies exceed their liquids' measured surface tensions), were 1.3 J/m² too high on average, and their differences hardly beat predicting none (1.15 against 1.26 J/m²). The work functions of 41 faces, nearly all of elements, were 0.31 eV off, and 0.11 eV too low on average. Works between other compounds, and the distance, are unchecked. About a fifth of the library was added after this comparison: most of its magnets, ordered alloys and semimetals, every crystal of over 24 atoms, and those with Pr, Nd or a noble gas.", "properties": {"work of separation": {"bar": "missed, with an error in a change of 1.18 J/m², against a bar of 0.45 and 1.44 for predicting no change", "least_change_taken_as_resolved": "1.45 J/m²"}, "contact potential": {"bar": "missed, with an error in a change of 0.41 eV, against a bar of 0.30 and 0.82 for predicting no change", "least_change_taken_as_resolved": "0.45 eV"}}}, "warnings": ["Nothing tests how far the two crystals would react in time, or whether this interface could be grown. Other faces, endings or oxygen contents can give very different values."], "substrate": {"formula": "NbRu", "space_group": "P4/mmm", "lattice_lengths_A": [3.039, 3.039, 3.399], "face": "(101)", "cells_in_the_ending": 1, "outer_planes_before_relaxing": "NbRu, NbRu at 2.3 Å", "on_the_relaxed_bare_face": "each element's outermost atom lies at a depth of 0.0 Å for Nb and 0.2 Å for Ru", "bare_work_function_eV": 4.47}, "film": {"formula": "Ru2B3", "space_group": "P6_3/mmc", "lattice_lengths_A": [2.907, 2.907, 12.76], "face": "(10-12)", "cells_in_the_ending": 1, "outer_planes_before_relaxing": "RuB₂, RuB₂ at 0.9 Å, RuB at 1.4 Å, RuB at 2.0 Å (the cut goes through a plane of RuB₃, and leaves it partly filled, with RuB₂)", "on_the_relaxed_bare_face": "each element's outermost atom lies at a depth of 0.0 Å for B and 0.2 Å for Ru", "note": "The lattice lengths are the unstrained crystal's, and the bare levels the strained film's.", "bare_work_function_eV": 5.08}, "fit": "1 cell of Ru₂B₃(10-12) on 3 of NbRu(101), with [1-210] along [010], in 41.6 Å² and 86 atoms; the film is strained by +4.5% and −0.3% in the plane and −1.4% along its normal", "values": {"work_of_separation_J_per_m2": 5.49, "shortest_distance_across_A": 2.21, "contact_potential_eV": 0.6}, "standard_errors": {}, "definitions": {"work_of_separation_J_per_m2": "The energy to part the interface into two relaxed slabs, with the film still strained.", "shortest_distance_across_A": "The shortest distance between an atom of the substrate and one of the film.", "contact_potential_eV": "The film's work function less the substrate's, on the bare faces that join."}, "search": ["the learned potential PET-MAD, with D3's dispersion, relaxed 48 placings of 3 pairs of endings, and has a work of separation of 5.96 J/m² for this one", "NbRu ends, before relaxing and in one cell of its face, in NbRu, NbRu at 2.3 Å", "Ru₂B₃ ends, before relaxing and in one cell of its face, in RuB₂, RuB₂ at 0.9 Å, RuB at 1.4 Å, RuB at 2.0 Å (the cut goes through a plane of RuB₃, and leaves it partly filled, with RuB₂)"], "other_endings": ["in the same DFT with Ru₂B₃ ending in RuB, RuB at 0.6 Å, RuB₂ at 1.2 Å, RuB₂ at 1.9 Å (the cut goes through a plane of RuB₂, and leaves it partly filled, with RuB), which ranks 0.39 J/m² behind: contact potential +0.39 eV and work of separation 5.07 J/m², with a bare work function of 4.87 eV for Ru₂B₃ and B–Ru nearest across (its joined cell's furthest atom, of Ru, moved 0.47 Å; less sure, for a rearranged bare slab)", "in the same DFT with Ru₂B₃ ending in RuB, RuB₂ at 0.7 Å, RuB₂ at 1.4 Å, RuB at 2.0 Å (the cut goes through a plane of Ru₂B, and leaves it partly filled, with RuB), which ranks 0.63 J/m² behind: contact potential +0.45 eV and work of separation 4.86 J/m², with a bare work function of 4.93 eV for Ru₂B₃ and B–Ru nearest across (its joined cell's furthest atom, of Ru, moved 1.95 Å; less sure, for a rearranged joined cell)"], "bonding": "shortest distance across 2.21 Å (B–Ru, the film's atom first); contacts within 1.17 times their covalent radii and 0.7 Å of both atoms' shortest: B–Ru 9.6 per nm² at 2.21–2.34 Å, B–Nb 19.2 per nm² at 2.38–2.70 Å, Ru–Ru 7.2 per nm² at 2.62–2.67 Å, Ru–Nb 14.4 per nm² at 2.73–3.01 Å", "structure": {"cell_A": [[3.039, 0.0, 0.0], [0.0, 13.677, 0.0], [0.0, 0.0, 38.4]], "symbols": "Nb Ru Nb Ru Nb Ru Nb Ru Nb Ru Nb Ru Nb Ru Nb Ru Nb Ru Nb Ru Nb Ru Nb Ru Nb Ru Nb Ru Nb Ru Nb Ru Nb Ru Nb Ru B Ru Ru B B Ru B B Ru B B Ru Ru B B Ru B B Ru B B Ru Ru B B Ru B B Ru B B Ru Ru B B Ru B B Ru B B Ru Ru B B Ru B B Ru B", "substrate_atoms": 36, "positions_from_the_learned_potential_A": [[0.0, 3.11, 7.47], [1.53, 0.83, 7.7], [0.0, 0.82, 9.77], [1.52, 3.11, 9.68], [0.0, 3.04, 12.01], [1.52, 0.76, 12.01], [0.01, 0.59, 14.26], [1.52, 2.69, 14.49], [0.0, 2.65, 16.75], [1.53, 0.28, 16.47], [0.01, 0.23, 18.75], [1.53, 2.72, 18.77], [0.0, 7.66, 7.47], [1.53, 5.39, 7.7], [0.0, 5.38, 9.77], [1.52, 7.67, 9.68], [0.0, 7.6, 12.01], [1.52, 5.32, 12.01], [3.04, 4.87, 14.25], [1.51, 7.11, 14.34], [3.04, 7.09, 16.5], [1.52, 4.9, 16.65], [0.01, 4.83, 19.25], [1.53, 7.09, 18.7], [0.0, 12.22, 7.47], [1.53, 9.95, 7.7], [0.0, 9.94, 9.77], [1.52, 12.23, 9.68], [0.0, 12.16, 12.01], [1.52, 9.88, 12.01], [3.03, 9.52, 14.26], [1.52, 12.07, 14.1], [0.01, 11.54, 16.22], [1.52, 9.22, 16.65], [0.01, 9.3, 19.04], [1.53, 11.64, 18.32], [0.01, 13.1, 30.29], [1.53, 0.66, 30.93], [1.53, 4.54, 30.7], [0.0, 6.06, 30.57], [0.01, 9.87, 30.24], [1.53, 11.42, 30.05], [1.53, 2.5, 30.06], [0.01, 3.42, 29.6], [0.01, 7.85, 29.54], [1.53, 9.38, 29.44], [1.53, 13.44, 29.1], [0.01, 1.41, 28.75], [0.01, 5.3, 28.48], [1.53, 6.92, 28.27], [1.53, 10.8, 28.05], [0.01, 12.43, 27.79], [0.01, 3.29, 27.73], [1.53, 4.29, 27.27], [1.53, 8.82, 27.23], [0.01, 10.4, 27.01], [0.01, 0.65, 26.74], [1.53, 2.27, 26.48], [1.53, 6.19, 26.22], [0.01, 7.79, 25.98], [0.01, 11.73, 25.72], [1.53, 13.32, 25.48], [1.53, 4.17, 25.43], [0.01, 5.2, 24.93], [0.01, 9.69, 24.96], [1.53, 11.28, 24.74], [1.53, 1.59, 24.44], [0.01, 3.19, 24.15], [0.01, 7.08, 23.88], [1.53, 8.67, 23.64], [1.53, 12.64, 23.47], [0.01, 0.56, 23.23], [0.01, 5.06, 23.04], [1.53, 6.08, 22.57], [1.53, 10.6, 22.71], [0.01, 12.21, 22.52], [0.01, 2.5, 22.04], [1.53, 4.08, 21.74], [1.53, 8.03, 21.55], [0.01, 9.59, 21.4], [0.01, 13.53, 21.21], [1.53, 1.33, 20.93], [1.53, 6.0, 20.69], [0.01, 6.95, 20.32], [0.01, 11.5, 20.55], [1.53, 12.94, 20.26]], "relaxed_positions_A": [[0.0, 3.11, 7.47], [1.53, 0.83, 7.7], [0.0, 0.82, 9.77], [1.52, 3.11, 9.68], [0.0, 3.04, 12.01], [1.52, 0.76, 12.01], [0.0, 0.51, 14.3], [1.52, 2.63, 14.41], [0.0, 2.54, 16.67], [1.52, 0.11, 16.44], [0.0, 0.17, 18.71], [1.52, 2.65, 18.63], [0.0, 7.66, 7.47], [1.53, 5.39, 7.7], [0.0, 5.38, 9.77], [1.52, 7.67, 9.68], [0.0, 7.6, 12.01], [1.52, 5.32, 12.01], [3.04, 4.84, 14.27], [1.52, 7.03, 14.43], [3.04, 6.97, 16.55], [1.52, 4.8, 16.63], [0.0, 4.68, 19.37], [1.52, 6.97, 18.76], [0.0, 12.22, 7.47], [1.53, 9.95, 7.7], [0.0, 9.94, 9.77], [1.52, 12.23, 9.68], [0.0, 12.16, 12.01], [1.52, 9.88, 12.01], [3.04, 9.41, 14.23], [1.52, 12.0, 14.06], [0.0, 11.34, 16.18], [1.52, 9.12, 16.73], [0.0, 9.23, 19.02], [1.52, 11.57, 18.38], [0.0, 13.09, 30.32], [1.52, 0.65, 30.96], [1.52, 4.53, 30.73], [-0.0, 6.05, 30.59], [0.0, 9.87, 30.27], [1.52, 11.41, 30.08], [1.52, 2.5, 30.09], [0.0, 3.42, 29.63], [0.0, 7.85, 29.57], [1.52, 9.37, 29.47], [1.52, 13.44, 29.13], [0.0, 1.41, 28.78], [0.0, 5.3, 28.51], [1.52, 6.92, 28.29], [1.52, 10.8, 28.08], [0.0, 12.43, 27.82], [0.0, 3.29, 27.76], [1.52, 4.29, 27.3], [1.52, 8.81, 27.26], [0.0, 10.39, 27.03], [0.0, 0.65, 26.76], [1.52, 2.26, 26.51], [1.52, 6.19, 26.25], [0.0, 7.79, 26.01], [0.0, 11.72, 25.75], [1.52, 13.32, 25.5], [1.52, 4.17, 25.46], [0.0, 5.19, 24.99], [0.0, 9.69, 24.98], [1.52, 11.27, 24.76], [1.52, 1.59, 24.45], [0.0, 3.17, 24.21], [0.0, 7.08, 23.93], [1.52, 8.66, 23.69], [1.52, 12.65, 23.5], [0.0, 0.55, 23.26], [0.0, 5.06, 23.12], [1.52, 6.09, 22.66], [1.52, 10.6, 22.72], [0.0, 12.21, 22.54], [0.0, 2.48, 22.08], [1.52, 4.08, 21.86], [1.52, 8.02, 21.59], [0.0, 9.57, 21.44], [0.0, 13.56, 21.22], [1.52, 1.35, 20.91], [1.52, 5.96, 20.79], [0.0, 6.89, 20.37], [0.0, 11.48, 20.57], [1.52, 12.93, 20.29]], "largest_force_eV_per_A": 0.015}, "run_times": ["structure search with the learned potential PET-MAD and D3 (86 atoms): 188 s on 16 vCPUs (Intel Xeon).", "r²SCAN+rVV10 relaxation of a slab in our DFT code, 7 runs (36 to 86 atoms): 69 to 503 s each on 16 vCPUs (Intel Xeon).", "r²SCAN+rVV10 single point of a slab in our DFT code, 7 runs (36 to 86 atoms): 39 to 171 s each on 16 vCPUs (Intel Xeon)."]}